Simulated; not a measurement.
{"formula": "CuCrV4O12", "space_group": "C2", "property": "magnetic ordering temperature, exchange couplings and magnons", "method": {"name": "r²SCAN+U (U = 1 eV on Cr and 1 eV on V) fit to collinear orders' energies, with a classical Monte Carlo", "program": "The DFT code and UppASD 6.0.2", "known_error": "On oxides and fluorides with a U it was mostly too low, and came within a quarter of the measured ordering temperature for 7 of 9 in our first test but only 1 of 11 in a second, where it gave 0.1 to 2 times the measured one, and it was far too high for a ferromagnetic iodide."}, "notes": ["These values belong to the calculated collinear order, which may well not be the real one, and another order would have others.", "The couplings are from the energies of collinear orders, with the relaxed crystal held. 10 runs were made, in cells of up to 36 atoms. The k-meshes have 40 to 48 points.", "The Curie–Weiss temperature is much rougher than an ordering temperature, and can have the wrong sign where couplings compete.", "With the same couplings, quantum spins S would have mean-field and Curie–Weiss temperatures (S + 1)/S times as large as these classical ones.", "With a U the couplings and magnons may still be too strong. Classical spins order too low, which can hide that in the temperature.", "The remaining notes are on the crystal's structure and ground state.", "r²SCAN binds monovalent Cu in oxides too weakly against divalent Cu and the metal, by about 0.1 eV for each Cu atom in our test against measurement. So it makes Cu₂O unstable against CuO and Cu, though the real one is stable.", "In our tests on oxides, the gap in r²SCAN with a U missed measured ones by 0.5 eV on average, and was about as often too wide as too narrow.", "r²SCAN+U can choose the wrong magnetic order, or give one to a crystal that really has none."], "caution": "Some of these results are doubtful; see the notes after them.", "values": {"curie_temperature_K": null}, "structure": {"cell": {"a": 9.846, "b": 8.798, "c": 5.788, "beta": 110.06}, "sites": [["Cu", "2a", 0, 0.0016, 0], ["Cr", "2b", 0, 0.1724, 0.5], ["V", "4c", 0.1987, 0.5019, 0.4851], ["V", "4c", 0.208, 0.6852, 0.0015], ["O", "4c", 0.1083, 0.1688, 0.8624], ["O", "4c", 0.1198, 0.0089, 0.4262], ["O", "4c", 0.1302, 0.5874, 0.195], ["O", "4c", 0.1377, 0.323, 0.4676], ["O", "4c", 0.1474, 0.6077, 0.6985], ["O", "4c", 0.1561, 0.8627, 0.9869]], "relaxed_in": "r²SCAN+U (U = 1 eV on Cr and 1 eV on V)", "starting_structure": "a calculated one from the Alexandria database"}, "ground_state": {"method": "r²SCAN+U", "program": "dft", "energy_above_hull_meV_per_atom": 25, "magnetic_order": "ferromagnetic", "kind_of_order_is_decided_in_this_method": false}, "notes_on_the_results": {"notes": ["The fit is too poor for any of the figures below to be given as a value. Such a misfit comes from couplings of more than two spins, from orbitals that are filled differently in different orders, or from longer couplings than could be fitted.", "They are fitted to E = −Σ J e·e over pairs of unit vectors, so a positive J favours parallel spins. There are 4 couplings, out to 8.8 Å, which take in those of longer bonds. Of the couplings, 2 are too small to tell from none, and taken as none. The fit misses the energies by 0.10 meV per spin, where those energies span 1.4 meV per spin. The spins are Cr 3.0 μB, by the orders' net moments.", "The chief couplings in meV, each with the first atom's number of such neighbours: Cr–Cr +0.44 (2 at 5.79 Å), +0.09 (4 at 7.59 Å).", "All of one atom's couplings add up to: Cr +1.24 meV.", "In the model this order is stable against every small turn, so no spiral, canting or other order lies lower.", "In a classical Monte Carlo (UppASD) it orders at 2.9 K, against 4.8 K in mean field. The Curie–Weiss temperature is +4.8 K.", "Magnons, by UppASD's linear spin-wave theory without anisotropy: their band is 1.7 meV wide, and the stiffness D of ħω = Dq² is 3.9 meV Å², the geometric mean of three principal values that run from 2.1 to 12. That is an exchange stiffness A of 0.02 pJ/m.", "The remaining notes are on the crystal's structure and ground state.", "The magnetic order is undecided, since the lowest states are too close to rank with confidence.", "The gap depends on the order: in r²SCAN+U and on the same k-points, another state, with opposed spins and no net moment, has a gap that is 0.11 eV wider."]}, "run_times": {"this_property": ["r²SCAN+U single point, 10 runs (36 atoms, spin-polarised): from 29 s (40 k-points) to 82 s (48 k-points) on 16 vCPUs (AMD EPYC), summing to 8.0 min.", "UppASD, classical Heisenberg Monte Carlo temperature scan with the model's ground state and spin waves (1 spin and 3 couplings per cell, supercells of some thousands of spins): 15 s on 16 vCPUs (Intel Xeon).", "Together these used 2.2 vCPU-hours."]}}